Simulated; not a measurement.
{"formula": "Pa3IBr7", "space_group": "P3m1", "property": "refractive index and optical absorption", "method": {"name": "r²SCAN+rVV10 by independent particles, moved to HSE06's gap, without excitons, local fields, phonons or spin–orbit coupling", "program": "dft", "known_error": "We have no test on magnets, and in our tests on 54 other crystals with direct gaps over 1.2 eV, it missed the refractive index measured below the gap by 3% on average."}, "notes": ["In a magnet one shift for all transitions is crude, and those within an ion's own shell, which colour many such crystals, are missing. Local fields would lower the index and the absorption most for light polarised perpendicular to its layers. In our tests on four layered semiconductors, that index less the one within the layers was 0.2 to 0.6 too high, so a large birefringence may be half the real one, and a small one many times too small or of the wrong sign. With Pa, spin–orbit coupling could lower the edge by anything from almost nothing to about 1.2 eV, and no value from this spectrum is corrected for that. If p, d or f levels of Pa and I form a band edge, spin–orbit coupling mixes them, which can brighten a weak or forbidden transition, though not one that parity forbids, and can shrink the spread between polarisations. r²SCAN+rVV10 misplaces the f levels of Pa, so the transitions from or to them are unreliable.", "Spin–orbit coupling, which is left out, splits a partly filled f shell, and may change the gap and this spectrum markedly.", "The onsets share the error of HSE06's gap. We have no test on such magnets, and in our tests on four magnetic dioxides of actinides HSE06 missed the measured gap by 0.3 eV on average.", "The remaining notes are on the crystal's structure and ground state.", "Few compounds of Pa have been made, so a missing competing phase is likelier than usual.", "A partly filled 5f shell has several states in r²SCAN, and a calculation can end in one that is up to 0.1 eV per atom above the lowest, with another gap and another ranking of the magnetic orders.", "r²SCAN puts the filled 5f levels of protactinium too high and the empty ones too low, so the real gap may be much wider than r²SCAN's, as it was by 1.5 to 2 eV in our tests of three dioxides.", "With spin–orbit coupling a gap in r²SCAN+rVV10 is usually too narrow, so it needn't be nearer the real one than the gap without.", "r²SCAN+rVV10 can choose the wrong magnetic order, or give one to a crystal that really has none."], "caution": "The crystal's structure or ground state is in some doubt; see the notes after the results.", "values": {"refractive_index_at_long_wavelengths": 2.98, "electronic_permittivity": 8.87, "refractive_index_at_589_nm": 2.08, "refractive_index_at_589_nm_by_polarisation": {"across c": 1.89, "along c": 2.49}, "birefringence_at_long_wavelengths": 0.989, "birefringence_at_589_nm": 0.592, "abbe_number": null, "onset_of_direct_absorption_at_1_per_μm_eV": 0.99, "onset_above_band_gap_eV": 0.31, "onset_of_direct_absorption_at_10_per_μm_eV": 1.09, "direct_absorption_at_589_nm_per_μm": 27, "efficiency_of_an_ideal_solar_cell_0.5_μm_thick_by_direct_absorption_percent": 17.7}, "structure": {"cell": {"a": 7.594, "c": 7.019}, "sites": [["Pa", "3d", 0.1724, 0.8276, 0], ["I", "1a", 0, 0, 0.3118], ["Br", "1b", "1/3", "2/3", 0.7012], ["Br", "3d", 0.5079, 0.4921, 0.2588], ["Br", "3d", 0.8247, 0.1753, 0.7485]], "relaxed_in": "r²SCAN+rVV10", "starting_structure": "a calculated one from the Alexandria database"}, "ground_state": {"method": "r²SCAN+rVV10", "program": "dft", "energy_above_hull_meV_per_atom": 76, "magnetic_order": "ferromagnetic", "kind_of_order_is_decided_in_this_method": false}, "notes_on_the_results": {"notes": ["Every transition is moved up by 0.25 eV, which makes the least direct gap 0.98 eV, as in HSE06. The band gap in HSE06 is 0.67 eV, and without phonons nothing is absorbed between the two.", "The transition across r²SCAN+rVV10's least direct gap, at A, is forbidden or nearly so: its Kane energy 2|p|²/m is under 0.01 eV. The first transition at that point whose mean Kane energy is 1 eV or more lies 0.64 eV higher.", "Some polarisation reaches 1 per μm at 0.98 eV, and at 1.41 eV all of them do, a spread of 0.43 eV. By axis, it is first reached at 0.98 eV across c and 1.41 eV along c.", "Up to 8 eV, the mean ε₂, smoothed by 0.1 eV, has peaks of 12 at 1.5 eV and 2.1 at 3.1 eV.", "Light of 589 nm lies above the direct gap, so the index there is the real part of a complex one, which we haven't tested and which can change fast with the wavelength. The mean index doesn't rise from 656 nm to 486, where it is 2.03 and 1.35, so it has no Abbe number.", "Sunlight (AM1.5G) offers 61.1 mA/cm² above the band gap of 0.67 eV, of which a film 500 nm thick on a mirror, with no reflection at its front, absorbs 48.7 by direct transitions. With only the radiative loss of a perfect absorber with that gap, a film's efficiency would be 17.7%.", "The remaining notes are on the crystal's structure and ground state.", "The ground state's moments on protactinium are the spins alone, without the orbital moments that spin–orbit coupling brings. The real moments on protactinium, and their order, may be quite different, or they may vanish.", "The magnetic order is undecided, since the lowest states are too close to rank with confidence."]}, "run_times": {"this_property": ["HSE06 single point with band energies, 2 runs (11 atoms, 3×3×3 k-mesh, bands at 4 k-points, spin-polarised): 3.4 to 8.2 min each on 16 vCPUs (Intel Xeon).", "PBEsol+U single point, 3 runs (11 atoms, 9 k-points, spin-polarised): 35 s to 1.9 min each on 4 vCPUs (Intel Xeon), summing to 3.3 min.", "PBEsol+U search for the lowest filling of the orbitals (11 atoms, 9 k-points, spin-polarised, light settings): 77 s on 4 vCPUs (Intel Xeon).", "r²SCAN+rVV10 single point with independent-particle optics, 2 runs (11 atoms, 150 k-points, spin-polarised): 71 s (1 k-point for the optics, 55 empty bands) and 12 min (97 empty bands, k·p interpolation between the k-points) on 16 vCPUs (Intel Xeon).", "Together these used 6.8 vCPU-hours."]}}